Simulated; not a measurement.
{"subject": "Diffusion of one N adatom on Ru(0001)", "series": ["Adatoms on Ru(0001), in which the adatom changes", "N adatoms on metals' close-packed faces, in which the substrate's metal changes"], "substrate": "The cell has Ru₆₄ and one adatom, in 10.79 × 10.79 Å at 60°, and is 21.9 Å high. It was cut from the hcp crystal (a = 2.697 Å in r²SCAN+rVV10, and r²SCAN+rVV10's c/a of 1.577), with close-packed rows along x, and its lowest 32 atoms are held. The clean slab was relaxed in each semilocal method, also from one random shake, which found nothing lower by over 0.02 eV. No other reconstruction was tried, whatever the real face does.", "method": {"r²SCAN+rVV10": "Plane-wave PAW in the DFT code, with a cutoff of 510 eV (the middle of a smooth one), 3 × 3 k-points centred on Γ, Gaussian smearing of 0.15 eV extrapolated to zero, and a dipole correction. Sites and saddles were run without spin, unless a test of each found a lower magnetic state. Each site and saddle is converged to 0.03 eV/Å on DFT's own forces, and each saddle's DFT curvature along its path is negative or nearly zero, unless a doubt says otherwise. Forces had an SCF tolerance of 1e-6 eV an atom, which is looser than the default. Each energy had the default, and the program's search for lower electronic states.", "PBEsol": "Converged in the same way at its own lattice constant (-0.2%), with a cutoff of 510 eV. Its points began at r²SCAN+rVV10's, and it had no search of its own for other sites or paths.", "RPBE": "Converged in the same way at its own lattice constant (+1.4%), with a cutoff of 510 eV. Its points began at r²SCAN+rVV10's, and it had no search of its own for other sites or paths.", "search": "The learned potential PET-MAD-S v1.6.0 and then PET-OMAD-S v1.0.0, corrected to this case's 11 r²SCAN+rVV10 points, proposed the structures. From 6 unlike places it found 2 sites and traced 2 paths between sites. Exchange with the surface's atoms isn't covered. Every energy here is DFT's, but which sites a saddle joins, and the stability of each point in other directions, rest on that corrected potential.", "left_out": "The energies have no zero-point or thermal part, and no spin–orbit coupling. The cell is neutral, and the surface has no defects but those named."}, "known_errors": ["Against 87 measured barriers on flat faces, mostly of metals, r²SCAN+rVV10's median error is 26% (0.08 eV), more often too high than too low, which misses our mark of 20%. Between cases that share an adatom or a substrate and differ by over 0.1 eV, it has the right order in 169 of 186 pairs, with a mean error of 47% of the mean difference. The measurements have errors too, and those of different laboratories sometimes differ severalfold. On the 67 that all three have, the median errors are 25% in r²SCAN+rVV10, 26% in PBEsol and 19% in RPBE.", "Against 26 measured adsorption energies of metal atoms, nearly all on metals, r²SCAN+rVV10's median error is 26% (0.53 eV; always guessing the measured median gives 15%), and it binds too strongly in 21. That misses our mark of 10%.", "A harder search from other starts, begun on another potential, was made for 24 random cases of this sort. It changed none of 31 barriers by over 0.03 eV, and 2 more had a value in only one of the searches. Rearranged structures are only met by chance, and it met one over 0.1 eV below the usual search's lowest in 1 of those cases. In one its lowest site was 1.6 eV (20%) higher.", "In 15 random cases on flat metals, two more layers with a finer k-mesh and more vacuum changed barriers by a mean of 0.01 eV (2% of their mean size) and at most 0.03 eV, and adsorption energies by a mean of 0.04 eV (1% or less of their mean size) and at most 0.14 eV. In 1 case the larger cell gave no barrier. In one more the two cells' lowest sites were unlike structures, 2.8 eV apart.", "In 11 random cases on flat metals, a wider cell changed barriers by a mean of 0.01 eV (3% of their mean size) and at most 0.07 eV, and adsorption energies by a mean of 0.04 eV (1% of their mean size) and at most 0.11 eV. In one more the two cells' lowest sites were unlike structures, 1.1 eV apart."], "meanings": "An adsorption energy is from the clean slab and the free atom, and is negative where the atom binds. A barrier for hopping is the highest saddle on the lowest route that was found from the adatom's lowest site to a copy of it, less that site's energy. A structure counts as rearranged, and not as a site, if an atom of the slab has left its place, or if the adatom lies over 2 Å below where it would touch the slab from above (by covalent radii).", "doubts": ["Some of these results are doubtful; see the notes after them."], "energies_eV": {"barrier for hopping, in the easiest direction": {"r²SCAN+rVV10": 0.949, "PBEsol": 0.943, "RPBE": 0.85}, "adsorption energy": {"r²SCAN+rVV10": -6.136, "PBEsol": -6.823, "RPBE": -5.905}}, "agreement_between_methods": ["The barrier for hopping spans 0.099 eV among these 3 methods, or 11% of their mean size.", "The adsorption energy spans 0.918 eV among these 3 methods, or 15% of their mean size.", "They agree on the sign of each energy that more than one of them gives."], "rates_per_second": {"about": "At 25, 100, 250 and 400 °C, for crossing one copy of that saddle from the site that its barrier counts from, by transition-state theory with no tunnelling or recrossing. Every method takes r²SCAN+rVV10's prefactors, which treat the adatom alone, on a held slab, as a quantum harmonic oscillator. The prefactors haven't been checked against measurements, and an error of 0.1 eV in a barrier changes a rate 49-fold at 25 °C and 5.6-fold at 400 °C.", "hopping, in the easiest direction": {"prefactor": "1.4e13, 1.4e13, 1.3e13, 1.3e13 (from vibrations of 14.6, 14.6 and 16.5 THz at the site, and 16.4 and 17.4 THz across the saddle)", "r²SCAN+rVV10": "1.3e-3, 2.1e0, 9.3e3, 1.0e6", "PBEsol": "1.6e-3, 2.5e0, 1.1e4, 1.1e6", "RPBE": "6.1e-2, 4.5e1, 8.4e4, 5.5e6", "fastest_over_slowest": "47, 22, 9, 5.5"}}, "routes_in_r²SCAN+rVV10": {"barrier for hopping, in the easiest direction": "Routes of this height span the whole plane. On the corrected potential one of them has 2 moves, of 1.6 and 1.6 Å, and advances by (2.7, 0.0) Å."}, "sites_and_saddles_in_r²SCAN+rVV10": {"lowest site": {"place": "an hcp hollow (above an atom of the second layer)", "nearest_neighbours_A": "3 Ru at 1.91", "height_over_the_clean_slab's_outermost_atom_A": 1.04, "most_displaced_atom_of_the_slab": "Ru, by 0.11 Å", "adatom's_Bader_charge_e": -0.92, "adatom's_Hirshfeld_moment_muB": 0.0, "change_in_the_work_function_eV": 0.05, "atoms_around_the_adatom_A": "N 0.00 0.00 0.00; Ru 1.43 -0.82 -0.97; Ru -1.43 -0.82 -0.97; Ru 0.00 1.65 -0.97; Ru 0.00 0.00 -3.14; Ru 2.75 1.59 -1.05; Ru -2.75 1.59 -1.05; Ru 0.00 -3.18 -1.05; Ru 1.34 2.33 -3.08; Ru 2.69 -0.01 -3.08; Ru -1.34 2.33 -3.08; Ru -2.69 -0.01 -3.08; Ru 1.35 -2.33 -3.08; Ru -1.35 -2.33 -3.08"}, "saddle of the hop": {"energy_over_the_lowest_site_eV": 0.949, "place": "0.2 Å from a bridge", "nearest_neighbours_A": "2 Ru at 1.84", "height_over_the_clean_slab's_outermost_atom_A": 1.21, "most_displaced_atom_of_the_slab": "Ru, by 0.16 Å", "adatom's_Bader_charge_e": -0.86, "adatom's_Hirshfeld_moment_muB": 0.0, "change_in_the_work_function_eV": 0.07, "adatom's_rough_share_of_the_motion_along_the_path": 0.91, "atoms_around_the_adatom_A": "N 0.00 0.00 0.00; Ru 0.61 -1.33 -1.11; Ru -0.84 1.20 -1.11; Ru 1.88 1.08 -1.17; Ru -2.22 -1.28 -1.19; Ru -0.84 -0.48 -3.30; Ru 3.24 -1.27 -1.22; Ru 0.52 3.45 -1.22; Ru 0.51 1.85 -3.27; Ru 1.85 -0.49 -3.27; Ru -3.55 1.08 -1.23; Ru -0.84 -3.61 -1.23"}, "other site 1": {"energy_over_the_lowest_site_eV": 0.673, "place": "an fcc hollow (above no atom of the second layer)", "nearest_neighbours_A": "3 Ru at 1.91", "height_over_the_clean_slab's_outermost_atom_A": 1.08, "most_displaced_atom_of_the_slab": "Ru, by 0.15 Å", "adatom's_Bader_charge_e": -0.92, "adatom's_Hirshfeld_moment_muB": 0.0, "change_in_the_work_function_eV": 0.04, "atoms_around_the_adatom_A": "N 0.00 0.00 0.00; Ru -1.43 0.83 -0.96; Ru 0.00 -1.65 -0.96; Ru 1.43 0.83 -0.96; Ru -2.75 -1.59 -1.08; Ru 0.00 3.17 -1.08; Ru 2.75 -1.59 -1.08; Ru 1.35 -0.78 -3.14; Ru 0.00 1.55 -3.14; Ru -1.35 -0.78 -3.14"}}, "clean_surface": {"work_function_eV": {"r²SCAN+rVV10": 5.15, "PBEsol": 5.18, "RPBE": 4.84}, "top_layer's_d_band_centre_from_the_Fermi_level_eV": {"r²SCAN+rVV10": {"Ru": -1.57}}}, "free_atom": {"moment_muB": {"r²SCAN+rVV10": 3.0, "PBEsol": 3.0, "RPBE": 3.0}}, "notes_on_the_results": {"doubts": ["For the saddle of the hop, the program warned in r²SCAN+rVV10 that it couldn't rule out a lower magnetic state."]}, "run_times": ["r²SCAN+rVV10 relaxation of a bulk metal in the DFT code (2 atoms): 12 s on 8 vCPUs (AMD EPYC).", "r²SCAN+rVV10 relaxation of a clean slab (64 atoms): 898 s on 16 vCPUs (AMD EPYC).", "search for sites and paths on the learned potential PET-MAD-S v1.6.0 (65 atoms): 102 s on 8 vCPUs (Intel Xeon).", "r²SCAN+rVV10 single points that steer the search in the DFT code (65 atoms): 132 s on 16 vCPUs (AMD EPYC).", "search for sites and paths on the learned potential PET-OMAD-S v1.0.0, corrected to the DFT points so far, 5 runs (65 atoms): 38 to 89 s each on 8 vCPUs (AMD EPYC, Intel Xeon).", "r²SCAN+rVV10 points that settle a minimum, and its search for lower states, in the DFT code, 2 runs (65 atoms): 987 to 1,109 s each on 16 vCPUs (AMD EPYC).", "r²SCAN+rVV10 points that settle a saddle, and its search for lower states, in the DFT code (65 atoms): 906 s on 16 vCPUs (AMD EPYC).", "r²SCAN+rVV10 single point of a clean slab, with the search for lower states, in the DFT code (64 atoms): 890 s on 16 vCPUs (AMD EPYC).", "r²SCAN+rVV10 states of a free atom in the DFT code (1 atoms): 41 s on 8 vCPUs (AMD EPYC).", "r²SCAN+rVV10 single points for the adatom's vibrations in the DFT code, 2 runs (65 atoms): 192 to 219 s each on 16 vCPUs (AMD EPYC).", "PBEsol relaxation of a bulk metal in the DFT code (2 atoms): 8 s on 8 vCPUs (AMD EPYC).", "PBEsol relaxation of a clean slab, 2 runs (64 atoms): 13 to 207 s each on 16 vCPUs (AMD EPYC).", "PBEsol single point of a clean slab, with the search for lower states, in the DFT code (64 atoms): 236 s on 16 vCPUs (AMD EPYC).", "PBEsol states of a free atom in the DFT code (1 atoms): 15 s on 8 vCPUs (AMD EPYC).", "PBEsol points that settle a minimum, and its search for lower states, in the DFT code (65 atoms): 229 s on 16 vCPUs (AMD EPYC).", "PBEsol points that settle a saddle, and its search for lower states, in the DFT code (65 atoms): 217 s on 16 vCPUs (AMD EPYC).", "RPBE relaxation of a bulk metal in the DFT code (2 atoms): 8 s on 8 vCPUs (AMD EPYC).", "RPBE relaxation of a clean slab, 2 runs (64 atoms): 14 to 187 s each on 16 vCPUs (AMD EPYC).", "RPBE single point of a clean slab, with the search for lower states, in the DFT code (64 atoms): 211 s on 16 vCPUs (AMD EPYC).", "RPBE states of a free atom in the DFT code (1 atoms): 16 s on 8 vCPUs (AMD EPYC).", "RPBE points that settle a minimum, and its search for lower states, in the DFT code (65 atoms): 212 s on 16 vCPUs (AMD EPYC).", "RPBE points that settle a saddle, and its search for lower states, in the DFT code (65 atoms): 230 s on 16 vCPUs (AMD EPYC)."]}